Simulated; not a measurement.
{"material": "amorphous SiO₂/largely crystalline HfO₂ with an oxide layer of 75% Sr and 25% Y", "family": "dipole layers between amorphous silica and largely crystalline hafnia", "design": {"dopant": "Y", "codopant": "Sr", "share": 75}, "added_cations_1e14_per_cm2": {"Sr": 5.44, "Y": 1.81}, "method": "Learned potentials made this structure. NEP89 quenched the two films, and PET-MAD relaxed them, and then, with every mass set to 25 u, melted the middle of the stack at 5000 K, held it at 3200 K for 4.5 ps, cooled it to 1400 K in 9 ps and then to 100 K, and relaxed it. r²SCAN at 500 eV (PAW, Γ point, dipole correction) then relaxed it for up to 12 steps, towards 0.12 eV/Å. Atoms tagged 0 stayed where the potentials put them, and those tagged 2 moved as one body. The undoped stacks' and crystalline oxides' values were calculated beforehand in the DFT code, with the same PAW files. A threshold shift is the vacuum step of a blank, which is the same stack with a layer of HfO₂, less this stack's.", "check_against_measurements": "This method missed its check: for six elements, differences between mean shifts were 0.32 V off, where 0.25 was allowed and predicting no change gives 0.44. That supports a large change's direction, and not its size. The other quantities are unchecked. Measured with Sr alone, in other stacks: the most negative of five caps of unknown dose (Kirsch et al., Applied Physics Letters, 2008), whose shifts were 0.25 to 0.6 V in size (Sivasubramani et al., VLSI Symposium 2007). Measured with Y alone, in other stacks: −0.14 V for 0.1 nm of its oxide, and −0.22 V for 0.7 nm (Zheng et al., IEEE Transactions on Electron Devices, 2022).", "limits": "There is no silicon channel, gate metal or fixed charge, and the layer was put at the interface by hand. The potentials have no explicit long-range electrostatics. PET-MAD's energies favour large dipoles more than r²SCAN's do, so it probably exaggerates differences between layers. The slab's free faces can set its gap. The melt's height is fixed by an assumed volume for each oxide, which the added thickness mostly repeats.", "note": "This is one small glass. Its step scatters from glass to glass by 0.6 to 1.2 V, depending on the layer, so only the mean of many is a prediction. A state's shares are as the DFT code divides it among the atoms, and another division would give other shares.", "zero_of_the_shifts": "The blank only adds HfO₂ to HfO₂, which should shift nothing, yet its vacuum step lies 0.26 ± 0.05 V from that of the stack with no layer, for an unknown cause. So the zero of these shifts is unsure by about that much, and those from the blank were mostly more negative than the measured ones.", "threshold_shift_of_all_cells_V": {"mean": -1.021, "standard_error": 0.069, "cells": 126, "mean_from_the_stack_with_no_layer": -0.76}, "r2SCAN": {"vacuum_step_hafnia_less_silica_eV": 0.629, "slab_gap_eV": 3.499, "highest_filled_state_shares": {"O": 0.95, "Si": 0.01, "Hf": 0.01, "Sr": 0.02, "Y": 0.0}, "lowest_empty_state_shares": {"O": 0.68, "Si": 0.25, "Hf": 0.0, "Sr": 0.06, "Y": 0.01}, "threshold_shift_V": -1.684, "largest_force_left_eV_per_angstrom": 0.035, "dopants": {"Sr": {"effective_coordination_number": 5.04, "oxygen_bond_angstrom": 2.513, "share_of_its_oxygens_on_Si": 0.76, "share_of_its_oxygens_on_Hf": 0.28}, "Y": {"effective_coordination_number": 4.59, "oxygen_bond_angstrom": 2.224, "share_of_its_oxygens_on_Si": 0.67, "share_of_its_oxygens_on_Hf": 0.33}}, "Si_O_Si_bridges": 40, "oxygens_on_one_Si": 16, "O_O_bonds": 0}, "structure_from_the_learned_potentials": {"cell_angstrom": [10.5, 10.5, 29.0], "elements": "O Si O O O Si Si Si Si O O Si O O Si O O Si O O O Si O O O O O Si Si Si O O O O O Si O Si O Si O O O Si Si O O O Si Si O O Si O Si O O O O O O Si O O Si O O O O O O Si Hf O O Hf O Hf O Hf O O Hf O Hf O O O O O Hf Hf Hf O O Hf O O O Hf O Hf O Hf O O O O Hf Hf Hf Hf O Hf O O O Hf O O O O O Hf O Hf O O O O Hf O O O O Hf O O O O O Hf O O O O O O Sr O Sr Y O O Sr Sr Sr O O Y Sr", "tags": "00010110100001111010110111100011010001011100000110011110100001100101011122221121112222111111222122112222111122111222211221212211111221112122221111111111111111111", "positions_angstrom": [[9.705, 2.914, 5.292], [5.353, 4.503, 6.703], [2.316, 9.972, 5.817], [7.155, 1.188, 11.052], [0.91, 6.389, 7.633], [7.648, 5.024, 15.623], [2.024, 8.594, 11.057], [0.956, 6.766, 6.034], [3.562, 6.808, 12.886], [6.154, 0.969, 7.899], [7.594, 1.298, 5.73], [10.492, 2.656, 8.443], [0.578, 3.699, 7.347], [9.348, 6.037, 10.037], [5.801, 2.054, 10.988], [1.612, 7.366, 10.039], [2.722, 0.672, 12.969], [9.18, 1.547, 6.069], [2.131, 9.942, 10.139], [6.654, 5.392, 6.324], [2.652, 3.035, 11.651], [3.394, 2.184, 12.878], [1.204, 1.643, 8.821], [3.508, 2.918, 14.27], [1.08, 9.075, 12.327], [5.572, 9.87, 9.712], [0.771, 4.925, 11.641], [7.882, 5.614, 7.329], [3.874, 9.891, 6.354], [2.011, 6.292, 8.819], [5.102, 7.003, 13.332], [6.603, 6.123, 10.147], [5.508, 2.968, 6.186], [3.409, 5.511, 11.865], [10.183, 0.298, 5.719], [0.75, 9.684, 6.282], [4.953, 0.424, 5.651], [8.028, 6.936, 9.716], [9.308, 1.839, 7.668], [2.301, 4.544, 11.182], [7.972, 8.332, 10.45], [6.158, 3.655, 10.685], [0.666, 5.363, 5.21], [6.073, 1.426, 6.333], [3.725, 6.947, 6.516], [9.153, 5.271, 6.485], [5.13, 4.514, 8.324], [2.262, 4.858, 9.553], [9.795, 4.669, 10.883], [10.303, 4.247, 6.026], [4.221, 5.457, 6.059], [10.002, 3.446, 9.772], [0.904, 0.092, 9.292], [0.078, 0.764, 13.32], [6.314, 4.662, 9.439], [3.804, 10.355, 7.918], [8.796, 4.43, 12.064], [2.442, 7.147, 5.58], [4.506, 8.368, 6.279], [0.769, 9.697, 7.916], [0.193, 8.203, 5.817], [1.377, 10.348, 13.422], [7.744, 6.434, 14.761], [7.91, 7.113, 7.98], [4.909, 0.551, 8.868], [9.997, 0.048, 10.074], [7.689, 4.542, 8.55], [4.669, 1.833, 9.794], [3.37, 6.848, 8.112], [4.975, 1.929, 12.372], [9.16, 4.846, 16.284], [0.578, 8.997, 16.02], [0.877, 6.527, 23.351], [0.869, 2.525, 21.783], [0.877, 5.05, 21.967], [4.375, 1.273, 23.363], [9.538, 1.198, 19.862], [2.695, 10.218, 18.444], [2.627, 5.376, 23.783], [0.84, 2.229, 19.651], [4.242, 6.109, 18.099], [2.577, 6.698, 14.127], [6.124, 3.936, 22.257], [6.127, 0.125, 23.79], [0.873, 1.27, 23.363], [7.873, 10.304, 21.969], [6.064, 1.102, 19.787], [2.631, 3.666, 20.158], [4.28, 8.793, 18.095], [9.803, 8.954, 19.961], [6.121, 4.96, 18.503], [4.41, 2.229, 19.626], [7.875, 6.526, 23.354], [4.372, 7.774, 21.776], [0.875, 10.305, 21.962], [9.605, 4.894, 18.351], [2.624, 2.567, 23.737], [7.87, 2.526, 21.777], [4.357, 0.842, 17.889], [9.462, 10.291, 18.364], [6.128, 7.816, 23.731], [7.874, 1.275, 23.361], [4.376, 10.301, 21.974], [2.625, 3.935, 22.261], [9.636, 3.689, 20.074], [6.216, 9.304, 16.252], [0.885, 0.687, 18.23], [0.943, 3.571, 18.155], [6.125, 9.188, 22.259], [9.624, 9.191, 22.247], [6.115, 10.011, 18.165], [2.579, 4.891, 18.588], [1.345, 8.746, 17.495], [4.376, 6.521, 23.358], [2.619, 7.819, 23.728], [9.617, 2.571, 23.739], [7.871, 7.776, 21.768], [0.879, 7.501, 19.561], [7.738, 3.598, 18.208], [9.626, 5.381, 23.781], [4.374, 5.05, 21.968], [6.05, 3.646, 20.147], [9.625, 7.822, 23.718], [4.35, 7.516, 19.663], [4.372, 2.522, 21.778], [2.624, 9.187, 22.253], [7.879, 6.085, 18.259], [0.919, 6.061, 18.057], [7.961, 8.806, 18.154], [6.1, 8.912, 20.014], [7.898, 7.502, 19.667], [9.626, 0.127, 23.779], [6.125, 5.375, 23.782], [7.777, 0.845, 18.008], [2.577, 6.388, 19.989], [7.773, 2.242, 19.642], [2.62, 0.124, 23.782], [10.34, 7.735, 15.368], [7.874, 5.054, 21.966], [0.877, 7.776, 21.765], [6.122, 2.567, 23.732], [9.623, 3.938, 22.262], [4.332, 3.599, 18.099], [9.777, 9.95, 16.351], [3.392, 8.126, 11.817], [9.699, 6.412, 19.872], [6.204, 5.201, 16.469], [2.686, 1.152, 19.896], [5.255, 2.732, 15.846], [7.199, 3.772, 14.694], [4.674, 7.336, 15.912], [8.116, 8.605, 15.313], [6.069, 6.414, 19.929], [2.543, 8.942, 20.04], [6.658, 5.097, 12.797], [7.924, 10.056, 8.843], [5.884, 8.969, 11.893], [7.852, 9.459, 13.355], [1.604, 9.731, 14.944], [8.968, 0.218, 12.091], [0.248, 5.674, 14.363]]}, "structure_after_r2SCAN": {"cell_angstrom": [10.5, 10.5, 29.0], "elements": "O Si O O O Si Si Si Si O O Si O O Si O O Si O O O Si O O O O O Si Si Si O O O O O Si O Si O Si O O O Si Si O O O Si Si O O Si O Si O O O O O O Si O O Si O O O O O O Si Hf O O Hf O Hf O Hf O O Hf O Hf O O O O O Hf Hf Hf O O Hf O O O Hf O Hf O Hf O O O O Hf Hf Hf Hf O Hf O O O Hf O O O O O Hf O Hf O O O O Hf O O O O Hf O O O O O Hf O O O O O O Sr O Sr Y O O Sr Sr Sr O O Y Sr", "tags": "00010110100001111010110111100011010001011100000110011110100001100101011122221121112222111111222122112222111122111222211221212211111221112122221111111111111111111", "positions_angstrom": [[9.705, 2.914, 5.292], [5.353, 4.503, 6.703], [2.316, 9.972, 5.817], [7.145, 1.216, 10.984], [0.91, 6.389, 7.633], [7.54, 4.964, 15.328], [2.005, 8.586, 10.996], [0.956, 6.766, 6.034], [3.54, 6.761, 12.709], [6.154, 0.969, 7.899], [7.594, 1.298, 5.73], [10.492, 2.656, 8.443], [0.578, 3.699, 7.347], [9.355, 6.042, 10.003], [5.783, 2.061, 10.956], [1.562, 7.349, 10.009], [2.771, 0.601, 12.861], [9.18, 1.547, 6.069], [2.128, 9.938, 10.095], [6.654, 5.392, 6.324], [2.617, 2.963, 11.517], [3.345, 2.15, 12.779], [1.204, 1.643, 8.821], [3.37, 2.93, 14.138], [1.076, 9.06, 12.258], [5.563, 9.878, 9.719], [0.795, 4.911, 11.56], [7.882, 5.614, 7.329], [3.874, 9.891, 6.354], [2.011, 6.292, 8.819], [5.064, 6.99, 13.178], [6.602, 6.125, 10.119], [5.508, 2.968, 6.186], [3.46, 5.442, 11.708], [10.183, 0.298, 5.719], [0.75, 9.684, 6.282], [4.953, 0.424, 5.651], [8.031, 6.944, 9.704], [9.308, 1.839, 7.668], [2.305, 4.486, 11.087], [7.962, 8.33, 10.437], [6.15, 3.649, 10.648], [0.666, 5.363, 5.21], [6.073, 1.426, 6.333], [3.725, 6.947, 6.516], [9.153, 5.271, 6.485], [5.13, 4.514, 8.324], [2.247, 4.824, 9.469], [9.801, 4.68, 10.847], [10.303, 4.247, 6.026], [4.221, 5.457, 6.059], [9.976, 3.442, 9.754], [0.888, 0.101, 9.288], [0.158, 0.82, 13.246], [6.315, 4.666, 9.424], [3.804, 10.355, 7.918], [8.826, 4.463, 12.046], [2.442, 7.147, 5.58], [4.506, 8.368, 6.279], [0.769, 9.697, 7.916], [0.193, 8.203, 5.817], [1.397, 10.332, 13.325], [7.715, 6.367, 14.458], [7.91, 7.113, 7.98], [4.909, 0.551, 8.868], [9.994, 0.082, 10.086], [7.689, 4.542, 8.55], [4.648, 1.843, 9.766], [3.37, 6.848, 8.112], [4.952, 1.925, 12.332], [9.052, 4.776, 15.956], [0.432, 8.953, 15.753], [0.686, 6.562, 22.923], [0.677, 2.56, 21.355], [0.685, 5.085, 21.539], [4.183, 1.308, 22.936], [9.353, 1.225, 19.444], [2.511, 10.262, 18.06], [2.435, 5.412, 23.355], [0.659, 2.254, 19.237], [4.076, 6.13, 17.706], [2.514, 6.651, 13.909], [5.933, 3.972, 21.829], [5.935, 0.16, 23.362], [0.682, 1.305, 22.935], [7.681, 10.339, 21.541], [5.876, 1.124, 19.378], [2.445, 3.684, 19.728], [4.067, 8.822, 17.697], [9.575, 8.981, 19.558], [5.938, 4.989, 18.108], [4.23, 2.263, 19.222], [7.684, 6.561, 22.926], [4.18, 7.809, 21.348], [0.683, 10.34, 21.534], [9.457, 4.917, 17.984], [2.432, 2.602, 23.31], [7.679, 2.562, 21.35], [4.192, 0.868, 17.481], [9.291, 10.318, 17.978], [5.936, 7.851, 23.303], [7.683, 1.31, 22.934], [4.184, 10.336, 21.547], [2.433, 3.97, 21.834], [9.438, 3.704, 19.654], [5.995, 9.315, 15.856], [0.706, 0.718, 17.818], [0.766, 3.586, 17.746], [5.933, 9.223, 21.831], [9.432, 9.226, 21.82], [5.917, 10.042, 17.766], [2.403, 4.907, 18.167], [1.088, 8.722, 17.268], [4.184, 6.556, 22.93], [2.427, 7.854, 23.301], [9.426, 2.606, 23.312], [7.679, 7.811, 21.341], [0.705, 7.526, 19.159], [7.516, 3.597, 17.777], [9.434, 5.416, 23.353], [4.183, 5.085, 21.54], [5.863, 3.673, 19.728], [9.434, 7.857, 23.291], [4.16, 7.537, 19.261], [4.18, 2.558, 21.35], [2.432, 9.222, 21.826], [7.709, 6.102, 17.84], [0.742, 6.072, 17.646], [7.812, 8.799, 17.664], [5.938, 8.941, 19.564], [7.724, 7.531, 19.239], [9.435, 0.162, 23.351], [5.934, 5.41, 23.354], [7.587, 0.848, 17.593], [2.396, 6.405, 19.563], [7.581, 2.261, 19.225], [2.429, 0.16, 23.354], [10.234, 7.695, 15.079], [7.683, 5.089, 21.538], [0.686, 7.811, 21.337], [5.93, 2.602, 23.305], [9.432, 3.974, 21.834], [4.163, 3.624, 17.692], [9.648, 9.948, 15.967], [3.39, 8.092, 11.677], [9.518, 6.445, 19.461], [6.049, 5.195, 16.066], [2.508, 1.176, 19.488], [5.227, 2.656, 15.599], [7.128, 3.692, 14.408], [4.418, 7.381, 15.623], [7.972, 8.517, 15.174], [5.895, 6.453, 19.515], [2.368, 8.973, 19.642], [6.59, 5.141, 12.637], [7.919, 10.087, 8.904], [5.868, 9.004, 11.91], [7.829, 9.519, 13.25], [1.604, 9.669, 14.823], [8.952, 0.344, 12.132], [0.07, 5.591, 14.133]]}, "run_times": ["melt and quench of 2 cells with the learned potential PET-MAD, 64 runs (161 atoms): 2,506 to 7,075 s each on 4 vCPUs (AMD EPYC, Intel Xeon).", "r²SCAN relaxation, 128 runs (161 atoms): 135 to 1,122 s each on 16 vCPUs (AMD EPYC, Intel Xeon).", "HSE06 single point, 4 runs (161 atoms): 545 to 1,214 s each on 16 vCPUs (AMD EPYC, Intel Xeon)."]}